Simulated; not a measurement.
{"formula": "AgF", "space_group": "Fm-3m", "property": "orbital make-up of the electronic states", "method": {"name": "r²SCAN, with Löwdin's projections of the states", "program": "our DFT code", "known_error": "In our tests on 61 crystals, our DFT code and VASP agreed within 0.05 eV on a centre and 1 point on a share nine times in ten, but another choice of orbitals often changes a share by 10 to 60% of itself, and typically moves a centre by 0.1 eV, or by 0.3 for an early metal's d and 0.7 for a metal's p."}, "notes": ["Our DFT code projects the states on free atoms' orbitals, made orthogonal by Löwdin's method, and our own script averages over energy, so counts and shares are approximate.", "A shell's centre is the mean energy of the middle 80% of its filled states, over all its element's atoms, and its marks are the means around their 10% and 90% points. Its count includes its share of the bonds, so a formally empty shell has one too.", "What a shell has below the lowest energy that is counted, as in the 2s bands of N, O and F, is left out, so its count can be short.", "Energies are from the Fermi level, and states are counted down to −12 eV. A shell may have gaps between its marks, so its centre is a mean and needn't be a level. Weight in a distant band can pull a mark far out, and the centre too.", "Densities of states are of both spins, and are converged to about 5%, except beside narrow peaks and in dips. Those at the Fermi level are averaged over about 0.1 eV, so beside a steep edge they take in its tail.", "The rest of the states lies in shells that aren't named, such as most elements' outer s, or in no orbital, as between the atoms. Most metals' empty p shells aren't projected on, so their neighbours' counts and shares take in part of that weight.", "The remaining notes are on the crystal's structure and ground state.", "A real form can lie above another if it is made at high pressure or temperature. DFT can also misrank two forms, as r²SCAN puts rutile above anatase, and hcp Co above bcc.", "r²SCAN puts Cu's and Ag's filled d levels too high, so such a compound's gap is typically 1 to 2 eV too narrow, and can close."], "caution": "Some of these results are doubtful; see the notes after them.", "values": {"filled_shells": {"Ag 4d": {"electrons_per_atom": 9.9, "centre_eV": -1.31, "lower_mark_eV": -3.2, "upper_mark_eV": -0.5}, "F 2p": {"electrons_per_atom": 5.7, "centre_eV": -4.14, "lower_mark_eV": -5.0, "upper_mark_eV": -1.0}}, "states_at_the_fermi_level_per_eV_per_atom": 0.055, "mean_states_per_eV_per_atom_in_ranges_from_the_fermi_level": {"−1.5 to 0 eV": 2.65, "−0.3 to 0 eV": 1.46, "0 to 0.3 eV": 0.01, "0 to 1.5 eV": 0.028}, "shares_at_the_fermi_level_percent": {"Ag 4d": 71, "F 2p": 28, "the rest": 1}, "states_at_the_fermi_level_per_eV_per_atom_of_its_element": {"Ag 4d": 0.078, "F 2p": 0.031}}, "structure": {"cell": {"a": 4.921}, "sites": [["Ag", "4a", 0, 0, 0], ["F", "4b", 0.5, 0.5, 0.5]], "relaxed_in": "r²SCAN", "starting_structure": "a measured one from the Crystallography Open Database"}, "ground_state": {"method": "r²SCAN", "program": "our DFT code", "energy_above_hull_meV_per_atom": 20, "magnetic_order": "none"}, "notes_on_the_results": {"notes": ["Averaged over about 0.1 eV, the curve that gives the ranges' means has 0.704 at its own Fermi level, so the figures at the Fermi level depend much on how the states are smeared and sampled.", "Within 1.5 eV of the Fermi level the density of states, per eV and atom and averaged over about 0.1 eV, is highest (6.50) at −1.25 eV. It stays above half of that from −1.48 to −1.02 eV. Within 1.5 eV of the Fermi level it is lowest (0.014) at +0.25 eV.", "The remaining notes are on the crystal's structure and ground state.", "The crystal lies 20 meV per atom above another structure of this formula, one from our own calculations in space group P6_3/mmc."]}, "run_times": {"this_property": ["Our DFT code, r²SCAN single point with density of states (2 atoms, 12×12×12 k-mesh, 23×23×23 k-mesh for the density of states): 4 s on 4 vCPUs (AMD EPYC)."]}}